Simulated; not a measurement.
{"formula": "Ba3Ta2S8", "space_group": "P2/m", "property": "Seebeck coefficient against doping and temperature", "of": {"carriers": "holes"}, "method": {"name": "Boltzmann equation at a constant relaxation time, on HSE06's bands with spin–orbit coupling, as our own script fitted them to its levels and r²SCAN's", "program": "The DFT code and BoltzTraP2 26.3.1", "known_error": "In our tests on 16 doped crystals with gaps under 1 eV in r²SCAN, it missed 66 measured coefficients by 20 μV/K in the median, and nine in ten by under 70. Our checks add no k-points between the lines that a note describes, so a value can occasionally be off by several times what they show, above all where many bands cross near an edge, as in a supercell."}, "notes": ["Each mass is that of one parabolic band with as many holes and the same conductivity or Seebeck coefficient.", "The values without an axis are for grains of all orientations side by side. In so low a symmetry the axes are the conductivity's principal ones, which are found anew at each doping and temperature.", "While one sign of carrier conducts, the coefficient depends on how the relaxation time changes with energy, and not on its length. The second set of values has scattering in proportion to the density of states, which in doped crystals missed measurements by more, nearly always falling short, and sometimes had the wrong sign.", "The highest power factor is sought among the dopings of 10¹⁷ to 10²¹ per cm³ that give the coefficient the carriers' own sign, and leave the Fermi level within 0.5 eV of the gap.", "Doping only moves the Fermi level in the static crystal's bands, which is crude at 10²¹ per cm³. Phonon drag and polarons are left out, and whether the crystal can be so doped or so heated isn't calculated."], "caution": "The crystal's structure or ground state is in some doubt; see the notes after the results.", "values": {"net_doping_per_cm3": [1e+18, 1e+19, 1e+20, 1e+21], "seebeck_coefficient_microvolt_per_K": {"300 K": [484, 288, 114, 32], "600 K": [577, 380, 192, 75], "900 K": [649, 453, 262, 120]}, "seebeck_coefficient_with_scattering_by_density_of_states_microvolt_per_K": {"300 K": [432, 237, 70, -53], "600 K": [515, 318, 128, -32], "900 K": [571, 376, 182, 9]}, "seebeck_coefficient_by_axis_microvolt_per_K": {"best conducting": {"300 K": [487, 292, 120, 44], "600 K": [587, 390, 204, 86], "900 K": [662, 466, 275, 129]}, "second": {"300 K": [490, 294, 118, -21], "600 K": [568, 370, 177, 30], "900 K": [626, 429, 235, 82]}, "third": {"300 K": [457, 260, 76, null], "600 K": [548, 352, 170, 102], "900 K": [637, 445, 260, 144]}}, "conductivity_over_relaxation_time_1e18_per_ohm_m_s": {"300 K": [0.031, 0.31, 2.8, 11], "600 K": [0.024, 0.23, 2.1, 10], "900 K": [0.016, 0.16, 1.5, 9.1]}, "conductivity_over_relaxation_time_by_axis_1e18_per_ohm_m_s": {"best conducting": {"300 K": [0.051, 0.51, 4.7, 24], "600 K": [0.041, 0.41, 3.7, 21], "900 K": [0.029, 0.29, 2.7, 18]}, "second": {"300 K": [0.029, 0.29, 2.8, 6.7], "600 K": [0.022, 0.22, 2.0, 7.0], "900 K": [0.014, 0.14, 1.3, 6.2]}, "third": {"300 K": [0.013, 0.13, 0.91, 3.1], "600 K": [0.0078, 0.077, 0.62, 2.9], "900 K": [0.0049, 0.048, 0.43, 2.7]}}, "undoped_seebeck_coefficient_microvolt_per_K": {"600 K": -382, "900 K": -329}, "undoped_seebeck_coefficient_with_scattering_by_density_of_states_microvolt_per_K": {"600 K": -798, "900 K": -584}, "undoped_seebeck_coefficient_by_axis_microvolt_per_K": {"best conducting": {"600 K": -204, "900 K": -203}, "second": {"600 K": -663, "900 K": -601}, "third": {"600 K": -403, "900 K": -268}}, "undoped_conductivity_over_relaxation_time_1e18_per_ohm_m_s": {"600 K": 6.9e-06, "900 K": 0.00096}, "undoped_conductivity_over_relaxation_time_by_axis_1e18_per_ohm_m_s": {"best conducting": {"600 K": 1e-05, "900 K": 0.0014}, "second": {"600 K": 6e-06, "900 K": 0.00081}, "third": {"600 K": 4.8e-06, "900 K": 0.00064}}, "undoped_carriers_of_each_sign_per_cm3": {"600 K": 100000000000000.0, "900 K": 1.8e+16}, "fermi_level_below_the_valence_band_top_eV": {"300 K": [-0.08, -0.02, 0.07, 0.25], "600 K": [-0.23, -0.11, 0.03, 0.22], "900 K": [-0.41, -0.23, -0.05, 0.18]}, "conductivity_mass_in_electron_masses": {"300 K": [0.9, 0.91, 1.0, 2.5], "600 K": [1.2, 1.2, 1.3, 2.7], "900 K": [1.8, 1.8, 1.9, 3.1]}, "seebeck_mass_in_electron_masses": {"300 K": [0.93, 0.93, 0.91, 1.1], "600 K": [0.95, 0.95, 0.97, 1.3], "900 K": [1.1, 1.1, 1.2, 1.5]}, "highest_power_factor_over_relaxation_time_1e10_W_per_m_K2_s": {"300 K": 3.9, "600 K": 8.0, "900 K": 13}, "doping_at_that_power_factor_per_cm3": {"300 K": 6e+19, "600 K": 1e+20, "900 K": 5e+20}, "seebeck_coefficient_at_that_power_factor_microvolt_per_K": {"300 K": 150, "600 K": 165, "900 K": 148}, "gap_of_these_bands_eV": 1.35}, "structure": {"cell": {"a": 11.969, "b": 6.859, "c": 12.598, "beta": 108.95}, "sites": [["Ba", "1a", 0, 0, 0], ["Ba", "2m", 0.0949, 0, 0.365], ["Ba", "2m", 0.4555, 0, 0.3095], ["Ba", "2n", 0.2205, 0.5, 0.6564], ["Ba", "2n", 0.3171, 0.5, 0.0363], ["Ta", "1d", 0.5, 0, 0], ["Ta", "1h", 0.5, 0.5, 0.5], ["Ta", "2m", 0.2292, 0, 0.8276], ["Ta", "2n", 0.2329, 0.5, 0.3235], ["S", "2m", 0.1757, 0, 0.6315], ["S", "2m", 0.3208, 0, 0.0461], ["S", "2n", 0.0764, 0.5, 0.3952], ["S", "2n", 0.4441, 0.5, 0.2991], ["S", "4o", 0.1148, 0.257, 0.8465], ["S", "4o", 0.1871, 0.2479, 0.1977], ["S", "4o", 0.3469, 0.254, 0.4845], ["S", "4o", 0.4086, 0.2421, 0.8541]], "relaxed_in": "r²SCAN+rVV10", "starting_structure": "a measured one from the Crystallography Open Database"}, "ground_state": {"method": "r²SCAN+rVV10", "program": "dft", "energy_above_hull_meV_per_atom": 0, "magnetic_order": "none"}, "notes_on_the_results": {"notes": ["The bands are r²SCAN's, corrected by a fit to HSE06's own levels at 34 k-points. Near the edges the fit misses a point that is left out of it by about 4 meV, on average.", "The bands have a gap of 1.35 eV, against a gap of 0.92 eV in r²SCAN with spin–orbit coupling.", "Within 0.3 eV of their top, the valence bands have maxima at the zone-boundary point k = (0.5, 0, −0.5) (one valley), at the zone-boundary point k = (0.5, 0, 0) (one valley, 0.15 eV lower) and at a point near k = (0.25, 0, 0.03) (2 valleys, 0.27 eV lower). Here k is in the reciprocal axes of the conventional cell. Valleys with a barrier of under 15 meV between them count as one. Where two bands cross, the interpolation can make the crossing look like a valley.", "The sums count the calculated bands' states within 1.2 eV of the band edges, with BoltzTraP2's limit on the Fermi function's argument (fd._FD_XMAX) set to 60. For the second set, our script finds the mean squared velocity at each energy in bins of 0.005 meV, on up to eight randomly shifted k-meshes.", "BoltzTraP2 interpolated the bands from 214 k-points that symmetry leaves distinct, and misses further points near the edges by about 1 meV. The crystal's lattice planes lie up to 11.9 Å apart, so each k-point near a band edge was put on a line of 12 across the zone, at right angles to those planes. As a check, the sums were repeated with lines of half as many, and with a Fourier series that is smoother from one line to the next, each time with other random shifts. That changes the given tables of Seebeck coefficients and conductivities by 5% or less, with a coefficient's size taken as at least 86 μV/K and at most 500. Any that it changes by over 5%, or doesn't give, is null, as is an axis's coefficient wherever its conductivity is. So is any mass or power factor that rests on one, or itself changes by over 10%, or whose best doping isn't settled.", "The undoped values hang on the gap, and the coefficient above all on the assumption that electrons and holes have the same relaxation time. At 600 and 900 K they hold only for a perfect crystal, since a real one's defects can outnumber so few carriers. At 300 K so few carriers cross the gap that they aren't given.", "The remaining notes are on the crystal's structure and ground state.", "At its size, the gap in r²SCAN+rVV10 is typically 20 to 40% too narrow, by our tests, and can be under half the real one."]}, "run_times": {"this_property": ["r²SCAN single point (39 atoms, 12 k-points): 41 s on 4 vCPUs (AMD EPYC).", "r²SCAN single point (39 atoms, 48 k-points): 22 s on 16 vCPUs (AMD EPYC).", "r²SCAN single point with band energies, 3 runs (39 atoms, 32 k-points): from 24 s (bands at 10 k-points) to 54 s (bands at 73 k-points) on 16 vCPUs (AMD EPYC), summing to 1.8 min.", "r²SCAN+SOC single point with band energies, 6 runs (39 atoms, 24 k-points): from 70 s (bands at 9 k-points) to 3.0 min (bands at 31 k-points) on 16 vCPUs, summing to 13 min.", "Gaussian-process model of a hybrid's correction to the bands, 3 runs: 1 to 2 s each on 4 vCPUs (AMD EPYC), summing to 5 s.", "HSE06+SOC single point with band energies, 5 runs (39 atoms, 9 k-points, bands at 6 k-points, light settings): 8.4 to 23 min each on 8 vCPUs, summing to 78 min.", "r²SCAN+SOC single point with band energies, 3 runs (39 atoms, 24 k-points, bands at 49 k-points): 3.3 to 5.4 min each on 16 vCPUs (Intel Xeon), summing to 12 min.", "BoltzTraP2, band interpolation and Boltzmann transport, 3 runs (39 atoms, 26 bands): from 11 s (130 irreducible k-points) to 12 s (214 irreducible k-points) on 4 vCPUs (AMD EPYC), summing to 35 s.", "BoltzTraP2, band interpolation and search for valleys (39 atoms, 26 bands, 73 irreducible k-points): 2 s on 4 vCPUs (AMD EPYC).", "Together these used 18 vCPU-hours."]}}